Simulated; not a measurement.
{"formula": "MnGa2Se4", "space_group": "I-4", "property": "magnetocrystalline anisotropy and orbital moments", "method": {"name": "r²SCAN with spin–orbit coupling, in the projected form, by second variation", "program": "dft", "known_error": "On insulators with first-row d³ or high-spin d⁵ ions in our tests, it missed the measured anisotropy by up to 0.35 meV per magnetic atom. On eight of those in the DFT code, second variation missed by up to 0.13 meV, which was half of that crystal's measured value, and gave the wrong sign for one with a tiny anisotropy. r²SCAN has no unique form for spins that can tilt. On 60 random magnets with small cells, in the DFT code but with older PAW data and coarser k-meshes, the spin–orbit part in its multicollinear form, which we trust less, differed from the projected form's by a median of 21%, and had the other sign for 6. In the projected form, second variation came within 10% of self-consistent runs for 56 of the 58 of those that had both."}, "notes": ["These values belong to the calculated collinear order, which may well not be the real one, and another order would have others.", "In the calculated order, spins are opposed in half of the Mn–Mn pairs at 5.70 Å and in half at 6.76 Å. The real crystal's pattern can be another.", "The anisotropy is for 0 K, and includes the dipolar energy. We haven't tested the orbital moments against measurements.", "The remaining notes are on the crystal's structure and ground state.", "r²SCAN can choose the wrong magnetic order, or give one to a crystal that really has none."], "caution": "The crystal's structure or ground state is in some doubt; see the notes after the results.", "values": {"anisotropy_constant_MJ_per_m3": 0.041, "anisotropy_energy_meV_per_magnetic_atom": 0.045, "easy_axis": "[0.11 0.34 1]", "hard_axis": "[−0.25 1 −0.09]", "direction_is_clear_of_the_known_error": false, "orbital_moments_μB": {"spins along [0.11 0.34 1]": {"Mn": 0.013}, "spins along [1 0.23 −0.05]": {"Mn": 0.011}}}, "structure": {"cell": {"a": 5.701, "c": 10.848}, "sites": [["Mn", "2a", 0, 0, 0], ["Ga", "2b", 0, 0, 0.5], ["Ga", "2c", 0, 0.5, 0.25], ["Se", "8g", 0.2346, 0.2466, 0.6335]], "relaxed_in": "r²SCAN", "starting_structure": "a measured one from the Crystallography Open Database"}, "ground_state": {"method": "r²SCAN", "program": "dft", "energy_above_hull_meV_per_atom": 0, "magnetic_order": "antiferromagnetic"}, "notes_on_the_results": {"notes": ["Spin–orbit coupling is added to the collinear state by second variation. In r²SCAN the spin moments within atomic spheres are Mn ±4.30 μB. Without spin–orbit coupling, and on a rough k-mesh, the gap is about 2.1 eV.", "The easiest direction comes out as [0.11 0.34 1]. Spins along [1 0.23 −0.05] cost 0.045 meV per magnetic atom more, and along [−0.25 1 −0.09], the hardest, 0.083. The barrier between the first two is K = 0.041 MJ/m³. K is less than semilocal functionals usually miss by in an insulator, so which direction is easier isn't settled. The order has less symmetry than the crystal, and this is for the domain whose spins are reversed by the shortest step along b and kept by that along a.", "In meV per magnetic atom, the energy along [1 0.23 −0.05] less that along [0.11 0.34 1] is made of +0.053 from spin–orbit coupling in second variation and −0.008 from the dipolar fields between the atoms (without a sample's shape). Half the change in each element's spin–orbit energy is Mn +0.028, Ga +0.001, Se +0.025. That splits what two elements cause together equally between them, and would add up to the first part if second order were exact.", "Orbital moments are means over a site's atoms, projected on orthogonalised (Löwdin) atomic orbitals, in second variation, and positive where parallel to the atom's spin.", "The dipolar part is summed over the spin density of the run without spin–orbit coupling. It leaves out each atom's field on itself, taking an atom to be all the points that lie nearest to it. With touching spheres as the atoms, it would be −0.007 meV per magnetic atom, in place of −0.008.", "In its projected form, r²SCAN sees the spin density only along the direction that is being tested, so a tilt of the spins away from that direction has no exchange field.", "The finest k-mesh has 256 points, with a smearing of 0.05 eV. The directions are compared by their free energies at that smearing. The PAW data and the cutoff, of 528 eV, are the defaults of the DFT code.", "The remaining notes are on the crystal's structure and ground state.", "Without a U, the gap in r²SCAN of a compound with moments on an open d shell can be several times too narrow."]}, "run_times": {"this_property": ["r²SCAN single point (14 atoms, 32 k-points, spin-polarised): 61 s on 4 vCPUs (Intel Xeon).", "NumPy and SciPy, dipolar sum over the spin density: 15 s on 4 vCPUs (Intel Xeon).", "r²SCAN single point with force-theorem magnetic anisotropy, continued from the converged state, 2 runs (14 atoms, 32 k-points, spin-polarised): 1.7 min and 7.0 min (256-point k-mesh for the non-self-consistent bands) on 4 vCPUs (Intel Xeon).", "Together these used 40 vCPU-minutes."]}}